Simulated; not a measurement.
{"formula": "Na2InAlS4", "space_group": "I-4", "property": "band gap", "method": {"name": "HSE06, without phonons or spin–orbit coupling, but for the values that name the coupling", "program": "dft", "known_error": "In our tests on 150 semiconductors to which it gave 1 to 4 eV, HSE06 missed the measured gap by 0.3 eV on average, and was up to about 1 eV too narrow in ionic ones."}, "structure": {"cell": {"a": 6.412, "c": 9.293}, "sites": [["Na", "2a", 0, 0, 0], ["Na", "2c", 0, 0.5, 0.25], ["In", "2b", 0, 0, 0.5], ["Al", "2d", 0, 0.5, 0.75], ["S", "8g", 0.1995, 0.266, 0.6326]], "relaxed_in": "r²SCAN+rVV10", "starting_structure": "a calculated one, made by putting other elements into a structure from the Materials Project or the Crystallography Open Database and relaxing it with the learned potential PET-OMat"}, "values": {"band_gap_eV": 3.77, "gap_type": "direct", "valence_top_at": "Γ", "conduction_bottom_at": "Γ", "least_direct_gap_eV": 3.77, "band_gap_with_spin_orbit_eV": 3.77}, "ground_state": {"method": "r²SCAN+rVV10", "program": "dft", "energy_above_hull_meV_per_atom": 36, "band_gap_eV": 3.21, "magnetic_order": "none"}, "notes_on_the_results": {"notes": ["Spin–orbit coupling doesn't change the gap in r²SCAN on this structure, and so is taken not to change HSE06's."]}, "run_times": {"this_property": ["HSE06 single point with band energies (8 atoms, 3×3×3 k-mesh, bands at 4 k-points): 6 s on 16 vCPUs (AMD EPYC).", "r²SCAN single point, 2 runs (8 atoms): 3 s (4×4×4 k-mesh) and 11 s (6×6×6 k-mesh) on 4 vCPUs.", "r²SCAN single point with band energies, 2 runs (8 atoms, 4×4×4 k-mesh): 6 s (bands at 3 k-points) and 16 s (bands at 62 k-points) on 4 vCPUs (AMD EPYC).", "r²SCAN+SOC single point with band energies (8 atoms, 4×4×4 k-mesh, with a search for the band edges over many further k-points): 13 s on 16 vCPUs (AMD EPYC).", "Together these used 7.5 vCPU-minutes.", "Of these, the runs added for a study of the band edges with spin–orbit coupling (methods run: r²SCAN, r²SCAN+SOC) used 5.9 vCPU-minutes.", "A calculation may also rest on runs that weren't added for it."]}}